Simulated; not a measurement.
{"material": "amorphous Y₀.₇Sr₀.₃O₁.₃₅ on 4H-SiC", "family": "amorphous insulators on GaN and silicon carbide", "design": {"channel": "4H-SiC", "host": "Y", "guest": "Sr", "share": 0.3, "nitrogen": 0}, "what": "one periodic stack of amorphous Y₀.₇Sr₀.₃O₁.₃₅ and 4H-SiC(0001), with two interfaces", "formula": "Sr12Y28C120H24O66Si120", "method": "Quenched from the melt with the learned potential PET-MAD, and partly relaxed in r²SCAN with the channel's inner planes held. The barriers use this stack's line-up, HSE06 edges for the channel, and dielectric-dependent PBE0 edges for the vibrating glass. The channel is two mirrored halves, whose backs are capped with hydrogen and face each other across a gap.", "check_against_measurements": {"summary": "Barriers for holes were compared with 18 photoemission values from three groups, mostly of simple oxides on GaN. A change of insulator within one group's values was 0.63 eV off, against 1.03 eV for predicting no change, but among the metal oxides alone it was hardly better than predicting no change. Barriers for electrons failed the same check (1.6 eV off, no better than no change), and oxynitrides, the interface's own dipole and the other properties are unchecked.", "properties": {"barrier for holes": {"bar": "missed, with an error in a change of 0.63 eV, where 0.5 was allowed and predicting no change gives 1.03", "least_change_taken_as_resolved": "0.65 eV"}}, "failed": {"barrier for electrons": "an error in a change of 1.63 eV, against a bar of 0.50 and 1.60 for predicting no change"}}, "known_limit": "Against 12 measured cases on GaN and SiC, ten of this method's conduction edges were within about 0.8 eV, as often high as low. MgO's was about 3 eV too low, and that of an oxide of Al and Ti 1.5 eV too high. So a change in the barrier for electrons between insulators was no better than predicting none.", "caveats": ["By our own rule, a cell is partly crystallised if its cations' strongest Bragg peak is over half a perfect crystal's. Glassy ones have 0.15 to 0.4 of it, and some lie between.", "The hybrid's gaps of these glasses can miss those of real films by about 2 eV either way. Silica's is 9.9 eV against a measured 8.9 (Afanas'ev and Stesmans, 2000), and MgO's barriers on GaN are 2.3 eV for holes and 0.1 for electrons, against a measured 1.2 and 2.8 (Supardan and colleagues, 2019)."], "quench_ps": 13.8, "partly_crystallised": false, "strongest_bragg_peak_of_the_cations": 0.404, "barriers_ev": {"electrons": 0.426, "holes": 1.801}, "r2scan_gap_at_one_k_point_ev": 1.672, "largest_force_left_ev_angstrom": 0.748, "structure_from_learned_potential": {"lattice_angstrom": [[9.228, 5.328, 0.0], [-9.228, 5.328, 0.0], [0.0, 0.0, 47.977]], "sites_fractional": [["Si", 0.0033, 0.4993, 0.5732], ["Si", 0.1721, 0.8344, 0.5721], ["Si", 0.0085, 0.0006, 0.5734], ["Si", 0.1675, 0.3303, 0.5714], ["Si", 0.3352, 0.6692, 0.5712], ["Si", 0.3389, 0.164, 0.5724], ["Si", 0.4919, 0.4965, 0.5716], ["Si", 0.6679, 0.8313, 0.5631], ["Si", 0.5101, 0.0045, 0.5717], ["Si", 0.6693, 0.335, 0.5732], ["Si", 0.8348, 0.6683, 0.5727], ["Si", 0.8359, 0.1662, 0.5721], ["C", 0.1671, 0.6662, 0.5586], ["C", 0.3393, 0.9992, 0.5584], ["C", 0.1708, 0.1653, 0.5588], ["C", 0.3299, 0.4999, 0.5576], ["C", 0.5029, 0.8348, 0.5575], ["C", 0.502, 0.3335, 0.559], ["C", 0.6658, 0.6631, 0.5581], ["C", 0.8381, 0.9991, 0.5592], ["C", 0.6725, 0.1701, 0.5584], ["C", 0.8367, 0.5018, 0.5596], ["C", 0.0032, 0.8339, 0.5592], ["C", 0.001, 0.332, 0.5588], ["Si", 0.1658, 0.666, 0.5192], ["Si", 0.3343, 0.0002, 0.5191], ["Si", 0.1678, 0.1663, 0.5192], ["Si", 0.3318, 0.4993, 0.5187], ["Si", 0.4994, 0.8335, 0.5178], ["Si", 0.5, 0.3328, 0.5194], ["Si", 0.6664, 0.6649, 0.5181], ["Si", 0.8352, 0.0008, 0.5184], ["Si", 0.6677, 0.1682, 0.5191], ["Si", 0.8343, 0.5003, 0.5197], ["Si", 0.0011, 0.8336, 0.5194], ["Si", 0.0, 0.3338, 0.5192], ["C", 0.1667, 0.5, 0.5057], ["C", 0.3333, 0.8333, 0.5057], ["C", 0.1667, 1.0, 0.5057], ["C", 0.3333, 0.3333, 0.5057], ["C", 0.5, 0.6667, 0.5057], ["C", 0.5, 0.1667, 0.5057], ["C", 0.6667, 0.5, 0.5057], ["C", 0.8333, 0.8333, 0.5057], ["C", 0.6667, 1.0, 0.5057], ["C", 0.8333, 0.3333, 0.5057], ["C", 0.0, 0.6667, 0.5057], ["C", 0.0, 0.1667, 0.5057], ["Si", 0.1667, 0.5, 0.4662], ["Si", 0.3333, 0.8333, 0.4662], ["Si", 0.1667, 1.0, 0.4662], ["Si", 0.3333, 0.3333, 0.4662], ["Si", 0.5, 0.6667, 0.4662], ["Si", 0.5, 0.1667, 0.4662], ["Si", 0.6667, 0.5, 0.4662], ["Si", 0.8333, 0.8333, 0.4662], ["Si", 0.6667, 1.0, 0.4662], ["Si", 0.8333, 0.3333, 0.4662], ["Si", 0.0, 0.6667, 0.4662], ["Si", 0.0, 0.1667, 0.4662], ["C", 0.1667, 0.6667, 0.4531], ["C", 0.3333, 0.0, 0.4531], ["C", 0.1667, 0.1667, 0.4531], ["C", 0.3333, 0.5, 0.4531], ["C", 0.5, 0.8333, 0.4531], ["C", 0.5, 0.3333, 0.4531], ["C", 0.6667, 0.6667, 0.4531], ["C", 0.8333, 0.0, 0.4531], ["C", 0.6667, 0.1667, 0.4531], ["C", 0.8333, 0.5, 0.4531], ["C", 0.0, 0.8333, 0.4531], ["C", 0.0, 0.3333, 0.4531], ["Si", 0.1667, 0.6667, 0.4137], ["Si", 0.3333, 0.0, 0.4137], ["Si", 0.1667, 0.1667, 0.4137], ["Si", 0.3333, 0.5, 0.4137], ["Si", 0.5, 0.8333, 0.4137], ["Si", 0.5, 0.3333, 0.4137], ["Si", 0.6667, 0.6667, 0.4137], ["Si", 0.8333, 0.0, 0.4137], ["Si", 0.6667, 0.1667, 0.4137], ["Si", 0.8333, 0.5, 0.4137], ["Si", 0.0, 0.8333, 0.4137], ["Si", 0.0, 0.3333, 0.4137], ["C", 1.0, 0.5, 0.4007], ["C", 0.1667, 0.8333, 0.4007], ["C", 0.0, 0.0, 0.4007], ["C", 0.1667, 0.3333, 0.4007], ["C", 0.3333, 0.6667, 0.4007], ["C", 0.3333, 0.1667, 0.4007], ["C", 0.5, 0.5, 0.4007], ["C", 0.6667, 0.8333, 0.4007], ["C", 0.5, 1.0, 0.4007], ["C", 0.6667, 0.3333, 0.4007], ["C", 0.8333, 0.6667, 0.4007], ["C", 0.8333, 0.1667, 0.4007], ["Si", 1.0, 0.5, 0.3613], ["Si", 0.1667, 0.8333, 0.3613], ["Si", 0.0, 0.0, 0.3613], ["Si", 0.1667, 0.3333, 0.3613], ["Si", 0.3333, 0.6667, 0.3613], ["Si", 0.3333, 0.1667, 0.3613], ["Si", 0.5, 0.5, 0.3613], ["Si", 0.6667, 0.8333, 0.3613], ["Si", 0.5, 1.0, 0.3613], ["Si", 0.6667, 0.3333, 0.3613], ["Si", 0.8333, 0.6667, 0.3613], ["Si", 0.8333, 0.1667, 0.3613], ["C", 0.1667, 0.6667, 0.3481], ["C", 0.3333, 0.0, 0.3481], ["C", 0.1667, 0.1667, 0.3481], ["C", 0.3333, 0.5, 0.3481], ["C", 0.5, 0.8333, 0.3481], ["C", 0.5, 0.3333, 0.3481], ["C", 0.6667, 0.6667, 0.3481], ["C", 0.8333, 0.0, 0.3481], ["C", 0.6667, 0.1667, 0.3481], ["C", 0.8333, 0.5, 0.3481], ["C", 0.0, 0.8333, 0.3481], ["C", 0.0, 0.3333, 0.3481], ["H", 0.1667, 0.6667, 0.3258], ["H", 0.3333, 0.0, 0.3258], ["H", 0.1667, 0.1667, 0.3258], ["H", 0.3333, 0.5, 0.3258], ["H", 0.5, 0.8333, 0.3258], ["H", 0.5, 0.3333, 0.3258], ["H", 0.6667, 0.6667, 0.3258], ["H", 0.8333, 0.0, 0.3258], ["H", 0.6667, 0.1667, 0.3258], ["H", 0.8333, 0.5, 0.3258], ["H", 0.0, 0.8333, 0.3258], ["H", 0.0, 0.3333, 0.3258], ["Si", 0.9966, 0.4978, 0.9992], ["Si", 0.1647, 0.8292, 0.9999], ["Si", 0.996, 0.0004, 0.9994], ["Si", 0.1639, 0.3351, 0.9982], ["Si", 0.3323, 0.6675, 0.9983], ["Si", 0.331, 0.1655, 0.0067], ["Si", 0.4958, 0.5004, 0.9988], ["Si", 0.6653, 0.834, 0.0], ["Si", 0.5036, 0.0002, 0.9995], ["Si", 0.6628, 0.3324, 0.9994], ["Si", 0.8283, 0.6652, 0.9995], ["Si", 0.8308, 0.1675, 0.0003], ["C", 0.1643, 0.6644, 0.0129], ["C", 0.3331, 0.9984, 0.0127], ["C", 0.1639, 0.167, 0.0126], ["C", 0.3304, 0.4996, 0.0123], ["C", 0.4984, 0.8328, 0.0131], ["C", 0.4975, 0.3341, 0.0132], ["C", 0.663, 0.6653, 0.013], ["C", 0.8322, 0.0007, 0.0133], ["C", 0.6647, 0.168, 0.0135], ["C", 0.8301, 0.4993, 0.0125], ["C", 0.9982, 0.8334, 0.0124], ["C", 0.9989, 0.3331, 0.013], ["Si", 0.166, 0.6656, 0.0521], ["Si", 0.3335, 0.999, 0.053], ["Si", 0.1655, 0.167, 0.0529], ["Si", 0.3328, 0.5005, 0.0518], ["Si", 0.4998, 0.833, 0.0522], ["Si", 0.5004, 0.3344, 0.0531], ["Si", 0.6658, 0.6665, 0.0522], ["Si", 0.8329, 0.9998, 0.0524], ["Si", 0.6668, 0.167, 0.0525], ["Si", 0.8331, 0.4999, 0.052], ["Si", 0.9991, 0.8328, 0.052], ["Si", 0.0002, 0.3339, 0.0522], ["C", 0.1667, 0.5, 0.0655], ["C", 0.3333, 0.8333, 0.0655], ["C", 0.1667, 1.0, 0.0655], ["C", 0.3333, 0.3333, 0.0655], ["C", 0.5, 0.6667, 0.0655], ["C", 0.5, 0.1667, 0.0655], ["C", 0.6667, 0.5, 0.0655], ["C", 0.8333, 0.8333, 0.0655], ["C", 0.6667, 1.0, 0.0655], ["C", 0.8333, 0.3333, 0.0655], ["C", 0.0, 0.6667, 0.0655], ["C", 0.0, 0.1667, 0.0655], ["Si", 0.1667, 0.5, 0.105], ["Si", 0.3333, 0.8333, 0.105], ["Si", 0.1667, 1.0, 0.105], ["Si", 0.3333, 0.3333, 0.105], ["Si", 0.5, 0.6667, 0.105], ["Si", 0.5, 0.1667, 0.105], ["Si", 0.6667, 0.5, 0.105], ["Si", 0.8333, 0.8333, 0.105], ["Si", 0.6667, 1.0, 0.105], ["Si", 0.8333, 0.3333, 0.105], ["Si", 0.0, 0.6667, 0.105], ["Si", 0.0, 0.1667, 0.105], ["C", 0.1667, 0.6667, 0.1181], ["C", 0.3333, 0.0, 0.1181], ["C", 0.1667, 0.1667, 0.1181], ["C", 0.3333, 0.5, 0.1181], ["C", 0.5, 0.8333, 0.1181], ["C", 0.5, 0.3333, 0.1181], ["C", 0.6667, 0.6667, 0.1181], ["C", 0.8333, 0.0, 0.1181], ["C", 0.6667, 0.1667, 0.1181], ["C", 0.8333, 0.5, 0.1181], ["C", 0.0, 0.8333, 0.1181], ["C", 0.0, 0.3333, 0.1181], ["Si", 0.1667, 0.6667, 0.1575], ["Si", 0.3333, 0.0, 0.1575], ["Si", 0.1667, 0.1667, 0.1575], ["Si", 0.3333, 0.5, 0.1575], ["Si", 0.5, 0.8333, 0.1575], ["Si", 0.5, 0.3333, 0.1575], ["Si", 0.6667, 0.6667, 0.1575], ["Si", 0.8333, 0.0, 0.1575], ["Si", 0.6667, 0.1667, 0.1575], ["Si", 0.8333, 0.5, 0.1575], ["Si", 0.0, 0.8333, 0.1575], ["Si", 0.0, 0.3333, 0.1575], ["C", 1.0, 0.5, 0.1705], ["C", 0.1667, 0.8333, 0.1705], ["C", 0.0, 0.0, 0.1705], ["C", 0.1667, 0.3333, 0.1705], ["C", 0.3333, 0.6667, 0.1705], ["C", 0.3333, 0.1667, 0.1705], ["C", 0.5, 0.5, 0.1705], ["C", 0.6667, 0.8333, 0.1705], ["C", 0.5, 1.0, 0.1705], ["C", 0.6667, 0.3333, 0.1705], ["C", 0.8333, 0.6667, 0.1705], ["C", 0.8333, 0.1667, 0.1705], ["Si", 1.0, 0.5, 0.2099], ["Si", 0.1667, 0.8333, 0.2099], ["Si", 0.0, 0.0, 0.2099], ["Si", 0.1667, 0.3333, 0.2099], ["Si", 0.3333, 0.6667, 0.2099], ["Si", 0.3333, 0.1667, 0.2099], ["Si", 0.5, 0.5, 0.2099], ["Si", 0.6667, 0.8333, 0.2099], ["Si", 0.5, 1.0, 0.2099], ["Si", 0.6667, 0.3333, 0.2099], ["Si", 0.8333, 0.6667, 0.2099], ["Si", 0.8333, 0.1667, 0.2099], ["C", 0.1667, 0.6667, 0.2231], ["C", 0.3333, 0.0, 0.2231], ["C", 0.1667, 0.1667, 0.2231], ["C", 0.3333, 0.5, 0.2231], ["C", 0.5, 0.8333, 0.2231], ["C", 0.5, 0.3333, 0.2231], ["C", 0.6667, 0.6667, 0.2231], ["C", 0.8333, 0.0, 0.2231], ["C", 0.6667, 0.1667, 0.2231], ["C", 0.8333, 0.5, 0.2231], ["C", 0.0, 0.8333, 0.2231], ["C", 0.0, 0.3333, 0.2231], ["H", 0.1667, 0.6667, 0.2454], ["H", 0.3333, 0.0, 0.2454], ["H", 0.1667, 0.1667, 0.2454], ["H", 0.3333, 0.5, 0.2454], ["H", 0.5, 0.8333, 0.2454], ["H", 0.5, 0.3333, 0.2454], ["H", 0.6667, 0.6667, 0.2454], ["H", 0.8333, 0.0, 0.2454], ["H", 0.6667, 0.1667, 0.2454], ["H", 0.8333, 0.5, 0.2454], ["H", 0.0, 0.8333, 0.2454], ["H", 0.0, 0.3333, 0.2454], ["Y", 0.28, 0.5646, 0.697], ["O", 0.3538, 0.0541, 0.8422], ["O", 0.1512, 0.9146, 0.7573], ["Y", 0.8206, 0.3092, 0.6356], ["O", 0.1846, 0.1635, 0.791], ["O", 0.8064, 0.4687, 0.6597], ["O", 0.7558, 0.109, 0.6652], ["O", 0.1708, 0.8291, 0.9663], ["O", 0.675, 0.3362, 0.6071], ["O", 0.477, 0.2617, 0.7466], ["Y", 0.7906, 0.5555, 0.8819], ["Y", 0.9668, 0.1929, 0.7034], ["O", 0.9176, 0.2309, 0.8152], ["O", 0.3288, 0.1007, 0.6663], ["Y", 0.6857, 0.0074, 0.8107], ["O", 0.7181, 0.3556, 0.8585], ["Sr", 0.9969, 0.6923, 0.6382], ["Sr", 0.6293, 0.5327, 0.6383], ["O", 0.3405, 0.1492, 0.6064], ["O", 0.7138, 0.7998, 0.6615], ["O", 0.361, 0.8064, 0.6667], ["O", 0.6956, 0.5028, 0.7107], ["Sr", 0.3968, 0.5863, 0.8807], ["O", 0.1572, 0.3264, 0.9645], ["Y", 0.2303, 0.511, 0.6312], ["Y", 0.5537, 0.141, 0.8667], ["O", 0.0312, 0.1163, 0.6653], ["O", 0.6174, 0.8158, 0.9071], ["O", 0.2618, 0.4489, 0.8399], ["Y", 0.1686, 0.537, 0.9332], ["O", 0.1652, 0.3234, 0.6057], ["O", 0.8701, 0.1678, 0.9139], ["Y", 0.671, 0.4983, 0.7549], ["O", 0.8224, 0.1672, 0.9667], ["O", 0.6489, 0.3311, 0.9658], ["Y", 0.7853, 0.7455, 0.7019], ["O", 0.6823, 0.1454, 0.7758], ["O", 0.2701, 0.7027, 0.9032], ["Y", 0.3961, 0.6123, 0.8083], ["O", 0.24, 0.3636, 0.7159], ["Sr", 0.4447, 0.2904, 0.9334], ["O", 0.0207, 0.1976, 0.7503], ["Y", 0.5826, 0.8929, 0.6829], ["O", 0.6701, 0.8391, 0.9661], ["Y", 0.0734, 0.1808, 0.927], ["Y", 0.6515, 0.668, 0.9357], ["Sr", 0.2348, 0.8924, 0.7052], ["O", 0.1522, 0.6355, 0.7201], ["O", 0.8073, 0.9247, 0.7905], ["Y", 0.8058, 0.3275, 0.9371], ["O", 0.187, 0.0392, 0.9177], ["O", 0.5211, 0.6954, 0.7114], ["Sr", 0.1309, 0.6822, 0.767], ["O", 0.3289, 0.6685, 0.9648], ["O", 0.9883, 0.4874, 0.9652], ["Y", 0.9252, 0.5147, 0.699], ["O", 0.5224, 0.9574, 0.7227], ["O", 0.1807, 0.8397, 0.6062], ["O", 0.0101, 0.4933, 0.608], ["O", 0.7757, 0.7354, 0.7505], ["Y", 0.9258, 0.3199, 0.7735], ["Sr", 0.752, 0.6919, 0.8099], ["Y", 0.6111, 0.8273, 0.7496], ["O", 0.2111, 0.3859, 0.9092], ["Y", 0.7706, 0.8827, 0.871], ["O", 0.5853, 0.4963, 0.904], ["O", 0.9833, 0.7487, 0.6897], ["O", 0.8187, 0.963, 0.7194], ["O", 0.1826, 0.479, 0.7805], ["Sr", 0.4301, 0.3262, 0.6966], ["O", 0.8258, 0.6737, 0.9654], ["Sr", 0.343, 0.9121, 0.9286], ["O", 0.015, 0.0093, 0.6076], ["Sr", 0.3521, 0.0779, 0.7898], ["O", 0.5911, 0.7401, 0.8382], ["O", 0.0009, 0.0782, 0.8626], ["Y", 0.3654, 0.9697, 0.633], ["O", 0.4725, 0.4988, 0.6044], ["Y", 0.8525, 0.0009, 0.6376], ["O", 0.5094, 0.9999, 0.966], ["O", 0.926, 0.4861, 0.9059], ["Sr", 0.9133, 0.2958, 0.8682], ["Y", 0.0108, 0.8445, 0.9412], ["O", 0.5742, 0.1403, 0.9133], ["O", 0.6865, 0.0455, 0.8559], ["Y", 0.979, 0.9781, 0.7603], ["Y", 0.1113, 0.2296, 0.8274], ["O", 0.3422, 0.4272, 0.659], ["O", 0.5293, 0.0059, 0.6051], ["O", 0.8514, 0.303, 0.7229], ["Y", 0.2218, 0.1976, 0.6382], ["O", 0.4786, 0.8246, 0.7867], ["O", 0.8711, 0.7438, 0.8526], ["O", 0.498, 0.4939, 0.9651], ["O", 0.0001, 0.01, 0.9653], ["Y", 0.2618, 0.3468, 0.7603], ["Y", 0.6715, 0.9975, 0.9353], ["O", 0.8392, 0.1546, 0.606], ["O", 0.8575, 0.7782, 0.908], ["O", 0.3434, 0.6882, 0.6046], ["O", 0.8229, 0.6755, 0.6062], ["Y", 0.6249, 0.175, 0.7354], ["Sr", 0.122, 0.9384, 0.8676], ["O", 0.866, 0.5, 0.7713], ["O", 0.0722, 0.4579, 0.6695], ["O", 0.4985, 0.5296, 0.78]]}, "structure_after_r2scan": {"lattice_angstrom": [[9.228, 5.328, 0.0], [-9.228, 5.328, 0.0], [0.0, 0.0, 47.977]], "sites_fractional": [["Si", 0.0034, 0.4983, 0.5728], ["Si", 0.1726, 0.8321, 0.5734], ["Si", 0.0017, 0.9947, 0.5727], ["Si", 0.1657, 0.3282, 0.5718], ["Si", 0.3376, 0.6636, 0.572], ["Si", 0.3335, 0.1602, 0.5715], ["Si", 0.4918, 0.4869, 0.5715], ["Si", 0.6671, 0.8315, 0.5628], ["Si", 0.5072, 0.0008, 0.571], ["Si", 0.6633, 0.3289, 0.5721], ["Si", 0.8304, 0.6626, 0.5726], ["Si", 0.8336, 0.1696, 0.5719], ["C", 0.1698, 0.6652, 0.5595], ["C", 0.3364, 0.9963, 0.5584], ["C", 0.1662, 0.162, 0.5588], ["C", 0.3313, 0.4955, 0.5581], ["C", 0.5002, 0.831, 0.5573], ["C", 0.4984, 0.3277, 0.5577], ["C", 0.6623, 0.6608, 0.5585], ["C", 0.8357, 0.0, 0.5588], ["C", 0.669, 0.1666, 0.5576], ["C", 0.8342, 0.4977, 0.5595], ["C", 0.0015, 0.8292, 0.5596], ["C", 0.0015, 0.332, 0.5584], ["Si", 0.1667, 0.6661, 0.5196], ["Si", 0.3337, 0.9996, 0.5192], ["Si", 0.1669, 0.1658, 0.5193], ["Si", 0.332, 0.4984, 0.519], ["Si", 0.4989, 0.8328, 0.5178], ["Si", 0.4991, 0.3317, 0.5189], ["Si", 0.6655, 0.6647, 0.5181], ["Si", 0.8346, 0.0012, 0.5183], ["Si", 0.6671, 0.1675, 0.5188], ["Si", 0.8342, 0.4996, 0.5197], ["Si", 0.0013, 0.8325, 0.5197], ["Si", 0.0003, 0.3338, 0.5192], ["C", 0.1667, 0.5, 0.5057], ["C", 0.3333, 0.8333, 0.5057], ["C", 0.1667, 1.0, 0.5057], ["C", 0.3333, 0.3333, 0.5057], ["C", 0.5, 0.6667, 0.5057], ["C", 0.5, 0.1667, 0.5057], ["C", 0.6667, 0.5, 0.5057], ["C", 0.8333, 0.8333, 0.5057], ["C", 0.6667, 1.0, 0.5057], ["C", 0.8333, 0.3333, 0.5057], ["C", 0.0, 0.6667, 0.5057], ["C", 0.0, 0.1667, 0.5057], ["Si", 0.1667, 0.5, 0.4662], ["Si", 0.3333, 0.8333, 0.4662], ["Si", 0.1667, 1.0, 0.4662], ["Si", 0.3333, 0.3333, 0.4662], ["Si", 0.5, 0.6667, 0.4662], ["Si", 0.5, 0.1667, 0.4662], ["Si", 0.6667, 0.5, 0.4662], ["Si", 0.8333, 0.8333, 0.4662], ["Si", 0.6667, 1.0, 0.4662], ["Si", 0.8333, 0.3333, 0.4662], ["Si", 0.0, 0.6667, 0.4662], ["Si", 0.0, 0.1667, 0.4662], ["C", 0.1667, 0.6667, 0.4531], ["C", 0.3333, 0.0, 0.4531], ["C", 0.1667, 0.1667, 0.4531], ["C", 0.3333, 0.5, 0.4531], ["C", 0.5, 0.8333, 0.4531], ["C", 0.5, 0.3333, 0.4531], ["C", 0.6667, 0.6667, 0.4531], ["C", 0.8333, 0.0, 0.4531], ["C", 0.6667, 0.1667, 0.4531], ["C", 0.8333, 0.5, 0.4531], ["C", 0.0, 0.8333, 0.4531], ["C", 0.0, 0.3333, 0.4531], ["Si", 0.1667, 0.6667, 0.4137], ["Si", 0.3333, 0.0, 0.4137], ["Si", 0.1667, 0.1667, 0.4137], ["Si", 0.3333, 0.5, 0.4137], ["Si", 0.5, 0.8333, 0.4137], ["Si", 0.5, 0.3333, 0.4137], ["Si", 0.6667, 0.6667, 0.4137], ["Si", 0.8333, 0.0, 0.4137], ["Si", 0.6667, 0.1667, 0.4137], ["Si", 0.8333, 0.5, 0.4137], ["Si", 0.0, 0.8333, 0.4137], ["Si", 0.0, 0.3333, 0.4137], ["C", 1.0, 0.5, 0.4007], ["C", 0.1667, 0.8333, 0.4007], ["C", 0.0, 0.0, 0.4007], ["C", 0.1667, 0.3333, 0.4007], ["C", 0.3333, 0.6667, 0.4007], ["C", 0.3333, 0.1667, 0.4007], ["C", 0.5, 0.5, 0.4007], ["C", 0.6667, 0.8333, 0.4007], ["C", 0.5, 1.0, 0.4007], ["C", 0.6667, 0.3333, 0.4007], ["C", 0.8333, 0.6667, 0.4007], ["C", 0.8333, 0.1667, 0.4007], ["Si", 1.0, 0.5, 0.3613], ["Si", 0.1667, 0.8333, 0.3613], ["Si", 0.0, 0.0, 0.3613], ["Si", 0.1667, 0.3333, 0.3613], ["Si", 0.3333, 0.6667, 0.3613], ["Si", 0.3333, 0.1667, 0.3613], ["Si", 0.5, 0.5, 0.3613], ["Si", 0.6667, 0.8333, 0.3613], ["Si", 0.5, 1.0, 0.3613], ["Si", 0.6667, 0.3333, 0.3613], ["Si", 0.8333, 0.6667, 0.3613], ["Si", 0.8333, 0.1667, 0.3613], ["C", 0.1667, 0.6667, 0.3481], ["C", 0.3333, 0.0, 0.3481], ["C", 0.1667, 0.1667, 0.3481], ["C", 0.3333, 0.5, 0.3481], ["C", 0.5, 0.8333, 0.3481], ["C", 0.5, 0.3333, 0.3481], ["C", 0.6667, 0.6667, 0.3481], ["C", 0.8333, 0.0, 0.3481], ["C", 0.6667, 0.1667, 0.3481], ["C", 0.8333, 0.5, 0.3481], ["C", 0.0, 0.8333, 0.3481], ["C", 0.0, 0.3333, 0.3481], ["H", 0.1667, 0.6667, 0.3258], ["H", 0.3333, 0.0, 0.3258], ["H", 0.1667, 0.1667, 0.3258], ["H", 0.3333, 0.5, 0.3258], ["H", 0.5, 0.8333, 0.3258], ["H", 0.5, 0.3333, 0.3258], ["H", 0.6667, 0.6667, 0.3258], ["H", 0.8333, 0.0, 0.3258], ["H", 0.6667, 0.1667, 0.3258], ["H", 0.8333, 0.5, 0.3258], ["H", 0.0, 0.8333, 0.3258], ["H", 0.0, 0.3333, 0.3258], ["Si", 0.9976, 0.4993, 0.9994], ["Si", 0.1659, 0.8304, 0.9995], ["Si", 0.9973, 0.0032, 0.9995], ["Si", 0.1673, 0.3379, 0.998], ["Si", 0.3337, 0.6691, 0.9981], ["Si", 0.3317, 0.1665, 0.008], ["Si", 0.498, 0.5032, 0.9986], ["Si", 0.6665, 0.8354, 0.0004], ["Si", 0.5047, 0.002, 0.9997], ["Si", 0.665, 0.3342, 0.9998], ["Si", 0.831, 0.6678, 0.9991], ["Si", 0.8334, 0.1701, 0.0001], ["C", 0.1656, 0.6661, 0.0127], ["C", 0.3337, 0.9992, 0.0126], ["C", 0.1652, 0.1689, 0.0127], ["C", 0.3328, 0.5018, 0.0122], ["C", 0.4994, 0.8342, 0.013], ["C", 0.4986, 0.3354, 0.0129], ["C", 0.6654, 0.6672, 0.0128], ["C", 0.8331, 0.0027, 0.0132], ["C", 0.6667, 0.1695, 0.0134], ["C", 0.8316, 0.5015, 0.0126], ["C", 0.0001, 0.8357, 0.0121], ["C", 0.001, 0.3347, 0.0128], ["Si", 0.1661, 0.6658, 0.0519], ["Si", 0.3335, 0.999, 0.0531], ["Si", 0.1656, 0.1673, 0.0531], ["Si", 0.3331, 0.501, 0.0516], ["Si", 0.5, 0.8331, 0.0521], ["Si", 0.5004, 0.3344, 0.0531], ["Si", 0.6661, 0.6668, 0.0521], ["Si", 0.833, 0.0001, 0.0523], ["Si", 0.6673, 0.1671, 0.0524], ["Si", 0.8334, 0.5002, 0.052], ["Si", 0.9993, 0.833, 0.0519], ["Si", 0.0006, 0.3341, 0.052], ["C", 0.1667, 0.5, 0.0655], ["C", 0.3333, 0.8333, 0.0655], ["C", 0.1667, 1.0, 0.0655], ["C", 0.3333, 0.3333, 0.0655], ["C", 0.5, 0.6667, 0.0655], ["C", 0.5, 0.1667, 0.0655], ["C", 0.6667, 0.5, 0.0655], ["C", 0.8333, 0.8333, 0.0655], ["C", 0.6667, 1.0, 0.0655], ["C", 0.8333, 0.3333, 0.0655], ["C", 0.0, 0.6667, 0.0655], ["C", 0.0, 0.1667, 0.0655], ["Si", 0.1667, 0.5, 0.105], ["Si", 0.3333, 0.8333, 0.105], ["Si", 0.1667, 1.0, 0.105], ["Si", 0.3333, 0.3333, 0.105], ["Si", 0.5, 0.6667, 0.105], ["Si", 0.5, 0.1667, 0.105], ["Si", 0.6667, 0.5, 0.105], ["Si", 0.8333, 0.8333, 0.105], ["Si", 0.6667, 1.0, 0.105], ["Si", 0.8333, 0.3333, 0.105], ["Si", 0.0, 0.6667, 0.105], ["Si", 0.0, 0.1667, 0.105], ["C", 0.1667, 0.6667, 0.1181], ["C", 0.3333, 0.0, 0.1181], ["C", 0.1667, 0.1667, 0.1181], ["C", 0.3333, 0.5, 0.1181], ["C", 0.5, 0.8333, 0.1181], ["C", 0.5, 0.3333, 0.1181], ["C", 0.6667, 0.6667, 0.1181], ["C", 0.8333, 0.0, 0.1181], ["C", 0.6667, 0.1667, 0.1181], ["C", 0.8333, 0.5, 0.1181], ["C", 0.0, 0.8333, 0.1181], ["C", 0.0, 0.3333, 0.1181], ["Si", 0.1667, 0.6667, 0.1575], ["Si", 0.3333, 0.0, 0.1575], ["Si", 0.1667, 0.1667, 0.1575], ["Si", 0.3333, 0.5, 0.1575], ["Si", 0.5, 0.8333, 0.1575], ["Si", 0.5, 0.3333, 0.1575], ["Si", 0.6667, 0.6667, 0.1575], ["Si", 0.8333, 0.0, 0.1575], ["Si", 0.6667, 0.1667, 0.1575], ["Si", 0.8333, 0.5, 0.1575], ["Si", 0.0, 0.8333, 0.1575], ["Si", 0.0, 0.3333, 0.1575], ["C", 1.0, 0.5, 0.1705], ["C", 0.1667, 0.8333, 0.1705], ["C", 0.0, 0.0, 0.1705], ["C", 0.1667, 0.3333, 0.1705], ["C", 0.3333, 0.6667, 0.1705], ["C", 0.3333, 0.1667, 0.1705], ["C", 0.5, 0.5, 0.1705], ["C", 0.6667, 0.8333, 0.1705], ["C", 0.5, 1.0, 0.1705], ["C", 0.6667, 0.3333, 0.1705], ["C", 0.8333, 0.6667, 0.1705], ["C", 0.8333, 0.1667, 0.1705], ["Si", 1.0, 0.5, 0.2099], ["Si", 0.1667, 0.8333, 0.2099], ["Si", 0.0, 0.0, 0.2099], ["Si", 0.1667, 0.3333, 0.2099], ["Si", 0.3333, 0.6667, 0.2099], ["Si", 0.3333, 0.1667, 0.2099], ["Si", 0.5, 0.5, 0.2099], ["Si", 0.6667, 0.8333, 0.2099], ["Si", 0.5, 1.0, 0.2099], ["Si", 0.6667, 0.3333, 0.2099], ["Si", 0.8333, 0.6667, 0.2099], ["Si", 0.8333, 0.1667, 0.2099], ["C", 0.1667, 0.6667, 0.2231], ["C", 0.3333, 0.0, 0.2231], ["C", 0.1667, 0.1667, 0.2231], ["C", 0.3333, 0.5, 0.2231], ["C", 0.5, 0.8333, 0.2231], ["C", 0.5, 0.3333, 0.2231], ["C", 0.6667, 0.6667, 0.2231], ["C", 0.8333, 0.0, 0.2231], ["C", 0.6667, 0.1667, 0.2231], ["C", 0.8333, 0.5, 0.2231], ["C", 0.0, 0.8333, 0.2231], ["C", 0.0, 0.3333, 0.2231], ["H", 0.1667, 0.6667, 0.2454], ["H", 0.3333, 0.0, 0.2454], ["H", 0.1667, 0.1667, 0.2454], ["H", 0.3333, 0.5, 0.2454], ["H", 0.5, 0.8333, 0.2454], ["H", 0.5, 0.3333, 0.2454], ["H", 0.6667, 0.6667, 0.2454], ["H", 0.8333, 0.0, 0.2454], ["H", 0.6667, 0.1667, 0.2454], ["H", 0.8333, 0.5, 0.2454], ["H", 0.0, 0.8333, 0.2454], ["H", 0.0, 0.3333, 0.2454], ["Y", 0.3569, 0.6613, 0.6954], ["O", 0.3884, 0.1008, 0.8416], ["O", 0.2221, 0.9941, 0.7584], ["Y", 0.8173, 0.3616, 0.6344], ["O", 0.254, 0.242, 0.79], ["O", 0.864, 0.5415, 0.6603], ["O", 0.8281, 0.2034, 0.6647], ["O", 0.1737, 0.8325, 0.9655], ["O", 0.6531, 0.3192, 0.6056], ["O", 0.5619, 0.3488, 0.746], ["Y", 0.814, 0.5794, 0.8825], ["Y", 0.0504, 0.2987, 0.7022], ["O", 0.9786, 0.3014, 0.8161], ["O", 0.409, 0.1842, 0.6648], ["Y", 0.7733, 0.0725, 0.8113], ["O", 0.7491, 0.384, 0.8589], ["Sr", 0.9853, 0.7863, 0.6375], ["Sr", 0.6108, 0.6833, 0.6305], ["O", 0.3299, 0.1477, 0.6055], ["O", 0.7962, 0.8993, 0.6598], ["O", 0.4316, 0.884, 0.6681], ["O", 0.7708, 0.6019, 0.7124], ["Sr", 0.4049, 0.6074, 0.8825], ["O", 0.166, 0.331, 0.9643], ["Y", 0.2032, 0.5091, 0.6339], ["Y", 0.5841, 0.1716, 0.8664], ["O", 0.1318, 0.2505, 0.6614], ["O", 0.6173, 0.8235, 0.9073], ["O", 0.3174, 0.4941, 0.8382], ["Y", 0.1646, 0.5618, 0.9327], ["O", 0.165, 0.3234, 0.6064], ["O", 0.8656, 0.1435, 0.9114], ["Y", 0.7381, 0.5874, 0.756], ["O", 0.8282, 0.1734, 0.9661], ["O", 0.6525, 0.334, 0.966], ["Y", 0.8513, 0.8389, 0.7026], ["O", 0.77, 0.1861, 0.7707], ["O", 0.2728, 0.7281, 0.9025], ["Y", 0.466, 0.6754, 0.8097], ["O", 0.3242, 0.4586, 0.716], ["Sr", 0.4582, 0.3008, 0.9336], ["O", 0.0923, 0.2769, 0.7498], ["Y", 0.6633, 0.9926, 0.682], ["O", 0.6724, 0.8412, 0.9664], ["Y", 0.0802, 0.1948, 0.9269], ["Y", 0.6583, 0.6754, 0.936], ["Sr", 0.3097, 0.9799, 0.7056], ["O", 0.2245, 0.7292, 0.7194], ["O", 0.9425, 0.0198, 0.8025], ["Y", 0.8061, 0.3306, 0.9376], ["O", 0.1991, 0.0599, 0.9189], ["O", 0.598, 0.7897, 0.7098], ["Sr", 0.188, 0.7537, 0.7663], ["O", 0.3318, 0.6715, 0.9645], ["O", 0.9873, 0.489, 0.9655], ["Y", 0.9935, 0.6043, 0.6978], ["O", 0.584, 0.0492, 0.7207], ["O", 0.1878, 0.8406, 0.6077], ["O", 0.0131, 0.4955, 0.6073], ["O", 0.8416, 0.8384, 0.7523], ["Y", 0.9971, 0.3946, 0.7739], ["Sr", 0.8299, 0.7635, 0.8125], ["Y", 0.6804, 0.9346, 0.747], ["O", 0.1841, 0.4036, 0.9065], ["Y", 0.7964, 0.9311, 0.8752], ["O", 0.5993, 0.5057, 0.9043], ["O", 0.0486, 0.8406, 0.689], ["O", 0.8743, 0.0577, 0.7148], ["O", 0.2491, 0.5612, 0.7798], ["Sr", 0.5175, 0.4285, 0.6958], ["O", 0.8322, 0.6796, 0.9649], ["Sr", 0.3513, 0.9362, 0.9283], ["O", 0.9919, 0.9895, 0.6066], ["Sr", 0.4182, 0.1594, 0.7903], ["O", 0.6547, 0.7907, 0.8399], ["O", 0.0356, 0.1181, 0.8635], ["Y", 0.3829, 0.0005, 0.6329], ["O", 0.479, 0.4696, 0.6049], ["Y", 0.9422, 0.1116, 0.6367], ["O", 0.5109, 0.0059, 0.9661], ["O", 0.9366, 0.4999, 0.9082], ["Sr", 0.9531, 0.3304, 0.8703], ["Y", 0.0166, 0.8575, 0.9414], ["O", 0.5874, 0.1588, 0.9131], ["O", 0.7249, 0.087, 0.8547], ["Y", 0.058, 0.0617, 0.7633], ["Y", 0.1568, 0.2692, 0.8278], ["O", 0.4066, 0.5278, 0.6583], ["O", 0.5231, 0.9949, 0.6043], ["O", 0.9309, 0.399, 0.724], ["Y", 0.3338, 0.2994, 0.6364], ["O", 0.5728, 0.8926, 0.788], ["O", 0.9303, 0.7637, 0.8542], ["O", 0.5034, 0.4989, 0.9649], ["O", 0.0027, 0.0173, 0.9654], ["Y", 0.3298, 0.4295, 0.7603], ["Y", 0.6724, 0.9979, 0.937], ["O", 0.8389, 0.1785, 0.6056], ["O", 0.8628, 0.7972, 0.9085], ["O", 0.3586, 0.6692, 0.6057], ["O", 0.805, 0.6621, 0.6055], ["Y", 0.7065, 0.2643, 0.7351], ["Sr", 0.1531, 0.9741, 0.8675], ["O", 0.922, 0.5691, 0.7725], ["O", 0.1315, 0.5236, 0.6759], ["O", 0.5583, 0.5856, 0.7818]]}, "definitions": "The barrier for holes is the channel's valence edge less the insulator's, and that for electrons is the insulator's conduction edge less the channel's. By our own rule, the glass's valence edge passes over one filled level for every 20 anions, which in oxides usually puts it 0.2 to 0.7 eV under the highest, and with nitrogen can put it further. Its conduction edge passes over up to as many empty levels that are spread over fewer than ten atoms.", "run_times": ["r²SCAN and HSE06 on the channel's crystal (8 atoms): 8 s on 16 vCPUs (Intel Xeon).", "melt, quench and vibrations of the glass with PET-MAD, 6 runs (101 atoms): 2,363 to 3,747 s each on 4 vCPUs (AMD EPYC).", "r²SCAN relaxation of the glass in the DFT code, 6 runs (101 atoms): 216 to 734 s each on 16 vCPUs (Intel Xeon).", "levels of the glass in the DFT code, once with HSE06 and twice with dielectric-dependent PBE0, 6 runs (101 atoms): 351 to 539 s each on 16 vCPUs (Intel Xeon).", "melt and quench of the insulator on the channel with PET-MAD, 10 runs (274 atoms): 1,150 to 2,114 s each on 16 vCPUs (AMD EPYC, Intel Xeon).", "r²SCAN relaxation of the stack in the DFT code, 10 runs (370 atoms): 335 to 698 s each on 16 vCPUs (Intel Xeon)."]}